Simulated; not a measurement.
{"formula": "Ag4ZnPd3O8", "space_group": "C2/m", "property": "relaxed structure and formation energy", "method": {"name": "r²SCAN", "program": "dft", "known_error": "On oxides and halides in our tests, it missed measured formation enthalpies by 0.07 eV per atom and volumes by 1% on average. Its competing phases and elements may have used any of our builds. Put on one zero, their energies agreed within 0.13 meV per atom in nine of ten, but about one magnetic run in fifty ended in another state."}, "notes": ["A learned potential took the relaxation's first steps, and DFT finished it. No distortion of lower symmetry was looked for, except any that an order of spins or orbitals brings, so the crystal may be unstable against one.", "The hull is built from a list of measured and predicted phases of these elements, in the same method. Most of those were relaxed by a learned potential and then loosely by DFT, which in a few left the potential's cell as it was.", "In our tests the cohesive energies of 22 transition metals missed by 0.4 eV per atom on average, and a compound carries its elements' errors in proportion.", "The states at the Fermi level are averaged over about 0.1 eV.", "A label such as Ag1 counts that element's sites, in the structure's order.", "Without a U, r²SCAN can turn an insulating oxide or halide with moments into a metal.", "r²SCAN can give a metal moments that are too large, or that the real one lacks, and can choose the wrong order."], "caution": "Some of these results are doubtful; see the notes after them.", "values": {"formation_energy_eV_per_atom": -0.544, "energy_above_hull_meV_per_atom": 11, "cohesive_energy_eV_per_atom": 3.54, "band_gap_eV": 0.0, "states_at_fermi_level_per_eV_per_atom": 0.27, "unenhanced_sommerfeld_coefficient_mJ_per_K2_per_mol_of_atoms": 0.64, "density_g_per_cm3": 7.5, "volume_Å3_per_atom": 13.07, "magnetic_order": "ferromagnetic", "kind_of_order_is_decided_in_this_method": false, "net_moment_μB_per_formula_unit": 0.78, "dimensions_of_bonding": 3, "is_polar": false, "nearest_neighbours_Å": {"Pd–O": 2.03, "Ag–O": 2.05, "Zn–O": 2.11}, "neighbours": {"Ag1, Ag2 and Ag3": "2 O at 2.05 to 2.11 Å (180° apart) and 6 Ag at 3.08 to 3.12 Å", "Zn": "6 O (4 at 2.11 and 2 at 2.12 Å) [ZnO₆ octahedron, angles 81 to 99°]", "Pd1": "6 O (4 at 2.04 and 2 at 2.25 Å)", "Pd2": "6 O (4 at 2.03 and 2 at 2.05 Å) [PdO₆ octahedron, angles 82 to 98°]", "O1 and O3": "2 Pd at 2.03 to 2.05 Å, 1 Ag at 2.08 to 2.11 Å and 1 Zn at 2.11 to 2.12 Å", "O2": "3 Pd (2 at 2.03 and 1 at 2.25 Å) and 1 Ag at 2.05 Å"}, "shortest_distances_of_other_pairs_Å": {"Zn–Pd": 3.08, "Pd–Pd": 3.08, "Ag–Zn": 3.59, "Ag–Pd": 3.59}, "lowest_mixture_of_other_formulas": [{"formula": "AgPdO2", "space_group": "P2/m", "share_of_atoms": 0.625, "formation_energy_eV_per_atom": -0.437, "structure_is_from": "the Materials Project"}, {"formula": "Zn2PdO4", "space_group": "P4_122", "share_of_atoms": 0.219, "formation_energy_eV_per_atom": -1.18, "structure_is_from": "Alexandria"}, {"formula": "Ag2O", "space_group": "Pn-3m", "share_of_atoms": 0.094, "formation_energy_eV_per_atom": -0.148, "structure_is_from": "the Materials Project"}, {"formula": "AgO", "space_group": "P2_1/c", "share_of_atoms": 0.062, "formation_energy_eV_per_atom": -0.156, "structure_is_from": "the Materials Project"}], "energy_above_that_mixture_meV_per_atom": 11}, "structure": {"cell": {"a": 10.869, "b": 6.168, "c": 7.176, "beta": 119.62}, "sites": [["Ag", "2a", 0, 0, 0], ["Ag", "2b", 0, 0.5, 0], ["Ag", "4e", 0.25, 0.25, 0], ["Zn", "2c", 0, 0, 0.5], ["Pd", "2d", 0, 0.5, 0.5], ["Pd", "4f", 0.25, 0.25, 0.5], ["O", "4i", 0.1158, 0, 0.334], ["O", "4i", 0.375, 0, 0.6736], ["O", "8j", 0.14, 0.2572, 0.6613]], "relaxed_in": "r²SCAN", "before_relaxation": {"source": "a guess, made by putting other elements into another crystal's structure, and relaxing or resizing it with learned potentials", "space_group": "R-3m", "cell": {"a": 6.182, "c": 18.819}, "sites": [["Ag", "3a", 0, 0, 0], ["Ag", "9e", 0.5, 0, 0], ["Zn", "3b", 0, 0, 0.5], ["Pd", "9d", 0.5, 0, 0.5], ["O", "6c", 0, 0, 0.1119], ["O", "18h", 0.1623, 0.8377, 0.2211]]}}, "notes_on_the_results": {"notes": ["The crystal's relaxation began in space group R-3m with 16 atoms in the primitive cell, and didn't keep that symmetry.", "Through its 6 O, Zn shares edges with 6 Pd. Through its 6 O, each Pd shares edges with 2 Zn and 4 Pd. That count leaves out Ag.", "The formation energy is relative to fcc Ag, hcp Zn, fcc Pd (ferromagnetic in r²SCAN, unlike the real metal; the moments lower that metal by about 10 meV per Pd atom) and O₂ molecules.", "Another structure of this formula, one built by analogy with a form of LiAg₄Pd₃O₈, in space group R-3m, lies 4 meV per atom above the crystal, which counts as a tie, and has nearly the same volume.", "The magnetic order is undecided, since the orders that were compared may have ended in different structures or states."]}, "run_times": {"relaxation_and_ground_state": ["The learned potential PET-MAD, first guess at the structure, which DFT may not use (16 atoms): 9 s on 4 vCPUs (AMD EPYC).", "r²SCAN single point, 7 runs (16 atoms): from 9 s (108 k-points, light settings) to 17 s (108 k-points, spin-polarised, light settings) on 4 vCPUs (AMD EPYC), summing to 93 s.", "r²SCAN single point, 9 runs (spin-polarised): from 10 s (16 atoms, 108 k-points, light settings) to 1.8 min (16 atoms, 1,350 k-points) on 16 vCPUs (AMD EPYC), summing to 6.5 min.", "r²SCAN relaxation, 2 runs (16 atoms, 200 k-points, spin-polarised): 19 s (6 steps) and 73 s (13 steps) on 16 vCPUs (AMD EPYC).", "r²SCAN single point with band energies (16 atoms, 1,350 k-points, bands at 283 k-points, spin-polarised): 1.8 min on 16 vCPUs (AMD EPYC).", "Together these used 2.7 vCPU-hours."]}}